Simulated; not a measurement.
{"formula": "NiPtF6", "space_group": "P-31c", "property": "phonon spectrum", "method": {"name": "harmonic phonons by finite displacements in r²SCAN+U", "program": "The DFT code for the forces and phonopy 4.13 for the interpolation, with our own scripts for the force constants and sums", "known_error": "In our tests of r²SCAN on magnetic insulators, mostly with a U, the highest optical frequency at Γ, without any longitudinal shift, was typically 1% from the measured one and at worst 35% (17 crystals), and the entropy, which lacks the spins' part, up to 22% too low (4)."}, "notes": ["The force constants are from frozen waves at 4 distinct wavevectors, on a superlattice that is at least 9 Å across.", "The LO–TO splitting is from Born charges and ε∞ found by perturbation theory with PBEsol+U, on the crystal as relaxed in PBEsol+U, with a U of 6.2 eV on Ni, so the longitudinal modes and the highest frequency are less sure than the rest.", "On a superlattice under 10 Å across the displacements may be off by 5% or more, since it has few of the long waves on which they rest.", "The sums over the modes are given whether or not the crystal survives to each temperature, and leave out anharmonicity, thermal expansion and the spins' part.", "An instability between the calculated wavevectors could be missed, as could a weak one to a uniform strain.", "The Debye temperature is that of a Debye spectrum with the same mean frequency, and can lie far from the usual one, which rests on the sound waves.", "The dispersion's lines are in the reciprocal axes of the conventional cell, and run from Γ up to the wave that doubles the primitive cell. A point with * is interpolated, which is least sure for the lowest branches, and can make a real mode imaginary. At ζ = 0 the longitudinal modes have their shift for that direction. On a superlattice under 10 Å across, a low mode with * can be off by half or more, as one was in our test of HfVGe.", "The values leave out spin–orbit coupling.", "The remaining notes are on the crystal's structure and ground state.", "In our tests on five chlorides and bromides, the gap in r²SCAN with a U was up to 1.5 eV too narrow. We have tested no fluoride, whose gap may be several eV too narrow.", "With spin–orbit coupling a gap in r²SCAN+U is usually too narrow, so it needn't be nearer the real one than the gap without.", "r²SCAN+U can choose the wrong magnetic order, or give one to a crystal that really has none."], "caution": "The crystal's structure or ground state is in some doubt; see the notes after the results.", "structure": {"cell": {"a": 4.856, "c": 9.187}, "sites": [["Ni", "2c", "1/3", "2/3", 0.25], ["Pt", "2b", 0, 0, 0], ["F", "12i", 0.0021, 0.3278, 0.1231]], "relaxed_in": "r²SCAN+U (U = 2.4 eV on Ni)", "starting_structure": "a calculated one from the Alexandria database"}, "values": {"has_imaginary_modes": false, "highest_frequency_cm-1": 640, "optical_frequencies_at_gamma_cm-1": [88, 88, 114, 114, 127, 155, 155, 155, 204, 204, 205, 205, 211, 211, 224, 224, 237, 244, 244, 245, 277, 287, 287, 302, 337, 337, 338, 346, 346, 362, 365, 376, 376, 548, 548, 557, 559, 559, 575, 575, 588, 588, 602, 606, 640], "frequencies_at_zone_boundary_cm-1": {"A": [50, 50, 50, 50, 74, 74, 144, 144, 144, 144, 197, 197, 198, 198, 198, 198, 222, 222, 234, 234, 234, 234, 267, 267, 309, 309, 309, 309, 321, 321, 366, 366, 366, 366, 369, 369, 552, 552, 552, 552, 583, 583, 583, 583, 604, 604, 639, 639], "M": [70, 82, 95, 103, 103, 106, 118, 126, 129, 147, 151, 153, 160, 185, 188, 196, 206, 226, 234, 238, 257, 268, 272, 276, 288, 288, 304, 319, 332, 336, 338, 358, 359, 371, 379, 389, 548, 551, 561, 564, 573, 578, 580, 583, 599, 601, 606, 627], "L": [82, 82, 87, 87, 102, 102, 135, 135, 138, 138, 159, 159, 169, 169, 184, 184, 205, 205, 240, 240, 269, 269, 277, 277, 289, 289, 308, 308, 322, 322, 359, 359, 366, 366, 382, 382, 557, 557, 561, 561, 575, 575, 583, 583, 599, 599, 614, 614]}, "dispersion_cm-1": {"(ζ, 0, 0)": {"ζ = 0": [0, 0, 0, 88, 89, 114, 114, 127, 155, 155, 155, 204, 205, 205, 211, 211, 213, 223, 224, 237, 243, 245, 246, 277, 287, 287, 302, 337, 337, 338, 346, 346, 362, 365, 376, 385, 547, 557, 557, 559, 575, 575, 588, 588, 602, 606, 619, 640], "ζ = 1/4*": [43, 50, 74, 89, 92, 110, 122, 140, 145, 149, 160, 174, 179, 185, 189, 201, 211, 224, 234, 239, 244, 257, 265, 281, 286, 301, 310, 316, 321, 327, 354, 356, 365, 374, 377, 379, 548, 557, 557, 559, 569, 580, 585, 586, 600, 603, 623, 627], "ζ = 1/2": [70, 82, 95, 103, 103, 106, 118, 126, 129, 147, 151, 153, 160, 185, 188, 196, 206, 226, 234, 238, 257, 268, 272, 276, 288, 288, 304, 319, 332, 336, 338, 358, 359, 371, 379, 389, 548, 551, 561, 564, 573, 578, 580, 583, 599, 601, 606, 627]}, "(ζ, ζ, 0)": {"ζ = 0": [0, 0, 0, 88, 89, 114, 114, 127, 155, 155, 155, 204, 205, 205, 211, 211, 213, 223, 224, 237, 243, 245, 246, 277, 287, 287, 302, 337, 337, 338, 346, 346, 362, 365, 376, 385, 547, 557, 557, 559, 575, 575, 588, 588, 602, 606, 619, 640], "ζ = 1/3*": [92, 92, 92, 93, 93, 94, 127, 127, 139, 144, 151, 151, 168, 173, 173, 194, 194, 230, 249, 249, 253, 267, 271, 271, 289, 301, 308, 308, 326, 326, 355, 358, 358, 360, 387, 387, 555, 556, 559, 559, 566, 566, 586, 586, 600, 602, 617, 617], "ζ = 1/2": [70, 82, 95, 103, 103, 106, 118, 126, 129, 147, 151, 153, 160, 185, 188, 196, 206, 226, 234, 238, 257, 268, 272, 276, 288, 288, 304, 319, 332, 336, 338, 358, 359, 371, 379, 389, 548, 551, 561, 564, 573, 578, 580, 583, 599, 601, 606, 627]}, "(0, 0, ζ)": {"ζ = 0": [0, 0, 0, 88, 88, 114, 114, 127, 155, 155, 155, 204, 204, 205, 205, 211, 223, 223, 226, 243, 243, 244, 245, 277, 287, 287, 302, 337, 337, 338, 346, 346, 362, 375, 376, 376, 547, 547, 559, 559, 575, 575, 588, 588, 602, 606, 632, 640], "ζ = 1/4*": [25, 25, 38, 74, 74, 106, 127, 127, 153, 153, 173, 200, 200, 202, 202, 214, 218, 227, 227, 232, 241, 241, 256, 274, 294, 294, 308, 325, 325, 332, 356, 356, 365, 373, 373, 373, 549, 549, 556, 556, 578, 578, 586, 586, 603, 605, 635, 640], "ζ = 1/2": [50, 50, 50, 50, 74, 74, 144, 144, 144, 144, 197, 197, 198, 198, 198, 198, 222, 222, 234, 234, 234, 234, 267, 267, 309, 309, 309, 309, 321, 321, 366, 366, 366, 366, 369, 369, 552, 552, 552, 552, 583, 583, 583, 583, 604, 604, 639, 639]}}, "density_of_states": {"bin_width_cm-1": 40, "percent_of_modes": [0, 4, 8, 11, 9, 7, 10, 9, 8, 8, 0, 0, 0, 6, 12, 7, 0]}, "mean_frequency_cm-1": 315, "mean_frequency_by_element_cm-1": {"Ni": 227, "Pt": 199, "F": 349}, "debye_temperature_of_the_mean_frequency_K": 604, "widest_gap_cm-1": 157, "branch_groups": [{"branches": 36, "range_cm-1": [0, 390], "kinetic_energy_percent": {"F": 70, "Ni": 16, "Pt": 14}}, {"branches": 12, "range_cm-1": [547, 640], "kinetic_energy_percent": {"F": 91}}], "zero_point_energy_meV_per_atom": 58.6, "vibrational_free_energy_meV_per_atom": {"50 K": 58, "100 K": 57, "200 K": 46, "298 K": 27, "600 K": -68, "1000 K": -250}, "vibrational_entropy_J_per_K_mol_atoms": {"50 K": 1.6, "100 K": 5.7, "200 K": 14.5, "298 K": 21.9, "600 K": 37.3, "1000 K": 49.6}, "isochoric_heat_capacity_J_per_K_mol_atoms": {"50 K": 3.4, "100 K": 9.1, "200 K": 16.5, "298 K": 20.1, "600 K": 23.5, "1000 K": 24.4}, "isochoric_specific_heat_at_298_K_J_per_g_K": 0.437, "mean_on_site_force_constant_N_per_m": {"Ni": 214, "Pt": 820, "F": 170}, "rms_displacement_along_one_axis_at_298_K_Å": {"Ni": 0.079, "Pt": 0.069, "F": 0.101}, "rms_displacement_along_one_axis_at_0_K_Å": {"Ni": 0.04, "Pt": 0.028, "F": 0.059}, "rms_displacement_by_axis_at_298_K_Å": {"Ni": {"c": 0.077, "perpendicular to c": 0.08}, "Pt": {"c": 0.066, "perpendicular to c": 0.07}, "F": {"c": 0.107, "perpendicular to c": 0.098}}}, "ground_state": {"method": "r²SCAN+U", "program": "dft", "energy_above_hull_meV_per_atom": 9, "magnetic_order": "ferromagnetic"}, "notes_on_the_results": {"notes": ["The optical frequencies at Γ are without the shift of the longitudinal modes, which takes none above the highest.", "The zone's boundary is listed only where a wave doubles the cell. The softest mode there has 53% of its kinetic energy on Pt, 33% on F and 14% on Ni, and moves the atoms mostly perpendicular to c.", "The forces are those of its calculated ferromagnetic order at 0 K.", "The remaining notes are on the crystal's structure and ground state.", "The crystal lies 9 meV per atom above another structure of this formula, a measured one (COD 1536617) in space group R-3."]}, "run_times": {"this_property": ["r²SCAN+U single point (16 atoms, 96 k-points, spin-polarised): 23 s on 4 vCPUs (AMD EPYC).", "r²SCAN+U single point, 42 runs (spin-polarised): from 22 s (16 atoms, 96 k-points) to 72 s (32 atoms, 48 k-points) on 16 vCPUs (AMD EPYC), summing to 33 min.", "PBEsol+U single point, 2 runs (16 atoms, spin-polarised): 6 s (75 k-points) and 17 s (256 k-points) on 4 vCPUs (AMD EPYC).", "PBEsol+U relaxation (16 atoms, 75 k-points, spin-polarised, 6 steps): 17 s on 4 vCPUs (AMD EPYC).", "PBEsol+U single point with band energies, 2 runs (16 atoms, 256 k-points, spin-polarised): 9 s (bands at 26 k-points) and 18 s (bands at 55 k-points) on 16 vCPUs (AMD EPYC).", "PBEsol+U DFPT permittivity and Born charges with their ground state (16 atoms, 75 k-points, further k-points of its own for the field's response, spin-polarised): 34 s on 16 vCPUs (AMD EPYC).", "phonopy, phonon spectrum and thermal properties from given force constants (16 atoms): 6 s on 4 vCPUs (AMD EPYC).", "phonopy, phonon density of states from given force constants (16 atoms): 3 s on 4 vCPUs (AMD EPYC).", "phonopy, phonon dispersion from given force constants (16 atoms): 3 s on 4 vCPUs (AMD EPYC).", "Together these used 9.2 vCPU-hours."]}}